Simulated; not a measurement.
{"formula": "NaTl2GdF6", "space_group": "I4/m", "property": "Bader charges", "method": {"name": "r²SCAN, with Bader's analysis of the density", "program": "our DFT code", "known_error": "In our tests on over 100 crystals, our DFT code's and VASP's mean charges of an element differed by 0.01 e in the median, and by about 0.3 e at most, in perchlorates, where our DFT code's match a calculation with all the electrons."}, "notes": ["A Bader charge is not an oxidation state: in a salt it's usually smaller, and in an alloy it also counts how the atoms share the space.", "Our own script averages the atoms' charges, and gives any maximum of the density on a bond between two like atoms of a non-metal or metalloid to those atoms.", "The values leave out spin–orbit coupling.", "The remaining notes are on the crystal's structure and ground state.", "Without spin–orbit coupling, the gap in r²SCAN of a halide of Tl or Pb is typically about 10% too narrow.", "With spin–orbit coupling a gap in r²SCAN is usually too narrow, so it needn't be nearer the real one than the gap without.", "r²SCAN can choose the wrong magnetic order, or give one to a crystal that really has none."], "caution": "The crystal's structure or ground state is in some doubt; see the notes after the results.", "structure": {"cell": {"a": 6.219, "c": 9.008}, "sites": [["Na", "2a", 0, 0, 0], ["Tl", "4d", 0, 0.5, 0.25], ["Gd", "2b", 0, 0, 0.5], ["F", "4e", 0, 0, 0.254], ["F", "8h", 0.2013, 0.3059, 0]], "relaxed_in": "r²SCAN", "starting_structure": "a calculated one, made by putting other elements into a structure from the Materials Project or the Crystallography Open Database and relaxing it with the learned potential PET-OMat"}, "values": {"mean_charges_e": {"Na": 0.9, "Tl": 0.87, "Gd": 2.29, "F": -0.82}, "mean_basin_volumes_Å3": {"Na": 7.8, "Tl": 28.7, "Gd": 14.1, "F": 15.8}}, "ground_state": {"method": "r²SCAN", "program": "our DFT code", "energy_above_hull_meV_per_atom": 58, "magnetic_order": "ferromagnetic", "kind_of_order_is_decided_in_this_method": false}, "notes_on_the_results": {"notes": ["The remaining notes are on the crystal's structure and ground state.", "The magnetic order is undecided, since the lowest states are too close to rank with confidence."]}, "run_times": {"this_property": ["Our DFT code, r²SCAN single point with Bader charges (10 atoms, 6×6×6 k-mesh, spin-polarised): 55 s on 4 vCPUs (Intel Xeon)."]}}